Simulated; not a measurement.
{"series": "abstraction by a radical, as the face changes (reaction: Cl(g) + H* → HCl(g); crystal: Si; cover of the other sites: H)", "what_changes": "the face", "about": "These values are gathered from the members' own records, and the series may have further members that aren't given here. A pair of members is compared in the methods that have both. The methods disagree on it if two put it in opposite orders, each by more than any stated margin, and it's otherwise too close to tell if one is within that margin. Signs are counted likewise. A percentage is null where the mean size is within the margin. Agreement between methods doesn't show that they're right.", "quantities": [{"quantity": "the largest rise on the whole way from the reactants to the products, any desorption included, in eV", "methods_and_checks": ["Plane-wave PAW DFT on slabs in the DFT code, with no zero-point terms. A learned potential proposed the structures, r²SCAN+rVV10 converged them, and any other method is a single point on those. This sort of step missed our check against measurements. Against 3 measured activation energies for an H atom to take hydrogen from silicon or diamond, with zero-point terms added and the lowest of our mechanisms for each, r²SCAN+rVV10 was off by 0.15 eV on average (131% of their mean size), and too low in each. Most of that error is diamond's, as silicon has almost no barrier. RPBE has no dispersion term, so can put a state that dispersion binds, as it does a large adsorbed molecule, far too high. The methods' agreement is therefore also counted without it. A value “on a cluster” is a hybrid's on the slab, corrected to the named method on a cluster that is cut from it, and so isn't independent of that hybrid's."], "members": [{"member": "(001)-2×1 with rebonded SB steps, at a surface Si atom that is rebonded to a step", "note": "A path with no barrier was found. The rise from the adsorbed complex is unknown."}, {"member": "(001)-2×1 with unrebonded SB steps, at a surface Si atom at a step's edge", "note": "Its own record lists a doubt. It counts from the gas bound at another site.", "r²SCAN+rVV10": 1.01, "HSE06-D3(BJ)": 1.13, "rev-vdW-DF2": 0.88, "RPBE": 0.92, "ωB97M-V on a cluster": 1.27}, {"member": "(001)-2×1, at a surface Si atom", "note": "A path with no barrier was found. The rise from the adsorbed complex is unknown."}, {"member": "(110), at a surface Si atom", "note": "No saddle was found.", "r²SCAN+rVV10": 0.22, "CCSD(T) on a cluster": 0.16, "HSE06-D3(BJ)": 0.26, "rev-vdW-DF2": 0.24, "RPBE": 0.02, "ωB97M-V on a cluster": 0.17}], "agreement": {"margin": 0.03, "all methods but RPBE and ωB97M-V on a cluster and CCSD(T) on a cluster": {"on_each_member's_sign": {"agree": 2, "disagree": 0}, "on_each_pair's_order": {"agree": 1, "disagree": 0}}, "all methods": {"on_each_member's_sign": {"agree": 1, "disagree": 0, "too_close_to_tell": 1}, "on_each_pair's_order": {"agree": 1, "disagree": 0}}, "HSE06-D3(BJ) against r²SCAN+rVV10": {"on_each_member's_sign": {"agree": 2, "disagree": 0}, "on_each_pair's_order": {"agree": 1, "disagree": 0}, "mean_difference": 0.08, "mean_absolute_difference_as_percent_of_the_mean_size": 13.0, "mean_absolute_difference_in_changes_between_members_as_percent_of_their_mean_size": 10.1}, "rev-vdW-DF2 against r²SCAN+rVV10": {"on_each_member's_sign": {"agree": 2, "disagree": 0}, "on_each_pair's_order": {"agree": 1, "disagree": 0}, "mean_difference": -0.055, "mean_absolute_difference_as_percent_of_the_mean_size": 12.2, "mean_absolute_difference_in_changes_between_members_as_percent_of_their_mean_size": 19.0}, "RPBE against r²SCAN+rVV10": {"on_each_member's_sign": {"agree": 1, "disagree": 0, "too_close_to_tell": 1}, "on_each_pair's_order": {"agree": 1, "disagree": 0}, "mean_difference": -0.145, "mean_absolute_difference_as_percent_of_the_mean_size": 23.6, "mean_absolute_difference_in_changes_between_members_as_percent_of_their_mean_size": 13.9}, "ωB97M-V on a cluster against r²SCAN+rVV10": {"on_each_member's_sign": {"agree": 2, "disagree": 0}, "on_each_pair's_order": {"agree": 1, "disagree": 0}, "mean_difference": 0.105, "mean_absolute_difference_as_percent_of_the_mean_size": 25.2, "mean_absolute_difference_in_changes_between_members_as_percent_of_their_mean_size": 39.2}}}, {"quantity": "the adsorption energy, in eV", "methods_and_checks": ["Plane-wave PAW DFT on slabs in the DFT code, with no zero-point terms. A learned potential proposed the structures, r²SCAN+rVV10 converged them, and any other method is a single point on those. This sort of step missed our check against measurements. Against 3 measured activation energies for an H atom to take hydrogen from silicon or diamond, with zero-point terms added and the lowest of our mechanisms for each, r²SCAN+rVV10 was off by 0.15 eV on average (131% of their mean size), and too low in each. Most of that error is diamond's, as silicon has almost no barrier. RPBE has no dispersion term, so can put a state that dispersion binds, as it does a large adsorbed molecule, far too high. The methods' agreement is therefore also counted without it. A value “on a cluster” is a hybrid's on the slab, corrected to the named method on a cluster that is cut from it, and so isn't independent of that hybrid's."], "members": [{"member": "(001)-2×1 with rebonded SB steps, at a surface Si atom that is rebonded to a step", "note": "Its own record lists a doubt. In its adsorbed state the surface is already a radical, so the gas has begun to react.", "r²SCAN+rVV10": -1.89, "HSE06-D3(BJ)": -1.84, "rev-vdW-DF2": -1.94, "RPBE": -1.42}, {"member": "(001)-2×1 with unrebonded SB steps, at a surface Si atom at a step's edge", "note": "Its own record lists a doubt. In its adsorbed state the surface is already a radical, so the gas has begun to react.", "r²SCAN+rVV10": -1.89, "HSE06-D3(BJ)": -1.88, "rev-vdW-DF2": -1.9, "RPBE": -1.48, "ωB97M-V on a cluster": -1.81}, {"member": "(001)-2×1, at a surface Si atom", "note": "Its own record lists a doubt. In its adsorbed state the surface is already a radical, so the gas has begun to react.", "r²SCAN+rVV10": -1.78, "HSE06-D3(BJ)": -1.79, "rev-vdW-DF2": -1.81, "RPBE": -1.28, "ωB97M-V on a cluster": -1.75}], "agreement": {"margin": 0.03, "all methods but RPBE and ωB97M-V on a cluster": {"on_each_member's_sign": {"agree": 3, "disagree": 0}, "on_each_pair's_order": {"agree": 2, "disagree": 1}}, "all methods": {"on_each_member's_sign": {"agree": 3, "disagree": 0}, "on_each_pair's_order": {"agree": 2, "disagree": 1}}, "HSE06-D3(BJ) against r²SCAN+rVV10": {"on_each_member's_sign": {"agree": 3, "disagree": 0}, "on_each_pair's_order": {"agree": 2, "disagree": 0, "too_close_to_tell": 1}, "mean_difference": 0.0167, "mean_absolute_difference_as_percent_of_the_mean_size": 1.3, "mean_absolute_difference_in_changes_between_members_as_percent_of_their_mean_size": 54.5}, "rev-vdW-DF2 against r²SCAN+rVV10": {"on_each_member's_sign": {"agree": 3, "disagree": 0}, "on_each_pair's_order": {"agree": 2, "disagree": 0, "too_close_to_tell": 1}, "mean_difference": -0.03, "mean_absolute_difference_as_percent_of_the_mean_size": 1.6, "mean_absolute_difference_in_changes_between_members_as_percent_of_their_mean_size": 36.4}, "RPBE against r²SCAN+rVV10": {"on_each_member's_sign": {"agree": 3, "disagree": 0}, "on_each_pair's_order": {"agree": 2, "disagree": 0, "too_close_to_tell": 1}, "mean_difference": 0.46, "mean_absolute_difference_as_percent_of_the_mean_size": 24.8, "mean_absolute_difference_in_changes_between_members_as_percent_of_their_mean_size": 81.8}, "ωB97M-V on a cluster against r²SCAN+rVV10": {"on_each_member's_sign": {"agree": 2, "disagree": 0}, "on_each_pair's_order": {"agree": 1, "disagree": 0}, "mean_difference": 0.055, "mean_absolute_difference_as_percent_of_the_mean_size": 3.0, "mean_absolute_difference_in_changes_between_members_as_percent_of_their_mean_size": 45.5}}}, {"quantity": "the reaction energy, in eV", "methods_and_checks": ["Plane-wave PAW DFT on slabs in the DFT code, with no zero-point terms. A learned potential proposed the structures, r²SCAN+rVV10 converged them, and any other method is a single point on those. This sort of step missed our check against measurements. Against 3 measured activation energies for an H atom to take hydrogen from silicon or diamond, with zero-point terms added and the lowest of our mechanisms for each, r²SCAN+rVV10 was off by 0.15 eV on average (131% of their mean size), and too low in each. Most of that error is diamond's, as silicon has almost no barrier. RPBE has no dispersion term, so can put a state that dispersion binds, as it does a large adsorbed molecule, far too high. The methods' agreement is therefore also counted without it. A value “on a cluster” is a hybrid's on the slab, corrected to the named method on a cluster that is cut from it, and so isn't independent of that hybrid's."], "members": [{"member": "(001)-2×1 with rebonded SB steps, at a surface Si atom that is rebonded to a step", "note": "Its own record lists a doubt.", "r²SCAN+rVV10": -1.1, "CCSD(T) on a cluster": -0.96, "HSE06-D3(BJ)": -1.1, "rev-vdW-DF2": -1.13, "RPBE": -1.13, "ωB97M-V on a cluster": -0.97}, {"member": "(001)-2×1 with unrebonded SB steps, at a surface Si atom at a step's edge", "note": "Its own record lists a doubt.", "r²SCAN+rVV10": -1.13, "HSE06-D3(BJ)": -1.13, "rev-vdW-DF2": -1.15, "RPBE": -1.18, "ωB97M-V on a cluster": -1.0}, {"member": "(001)-2×1, at a surface Si atom", "note": "Its own record lists a doubt.", "r²SCAN+rVV10": -1.1, "HSE06-D3(BJ)": -1.11, "rev-vdW-DF2": -1.13, "RPBE": -1.13, "ωB97M-V on a cluster": -0.99}, {"member": "(110), at a surface Si atom", "r²SCAN+rVV10": -1.12, "CCSD(T) on a cluster": -0.98, "HSE06-D3(BJ)": -1.12, "rev-vdW-DF2": -1.14, "RPBE": -1.16, "ωB97M-V on a cluster": -1.01}], "agreement": {"margin": 0.03, "all methods but CCSD(T) on a cluster and RPBE and ωB97M-V on a cluster": {"on_each_member's_sign": {"agree": 4, "disagree": 0}, "on_each_pair's_order": {"agree": 0, "disagree": 0, "too_close_to_tell": 6}}, "all methods": {"on_each_member's_sign": {"agree": 4, "disagree": 0}, "on_each_pair's_order": {"agree": 0, "disagree": 0, "too_close_to_tell": 6}}, "HSE06-D3(BJ) against r²SCAN+rVV10": {"on_each_member's_sign": {"agree": 4, "disagree": 0}, "on_each_pair's_order": {"agree": 0, "disagree": 0, "too_close_to_tell": 6}, "mean_difference": -0.0025, "mean_absolute_difference_as_percent_of_the_mean_size": 0.2, "mean_absolute_difference_in_changes_between_members_as_percent_of_their_mean_size": null}, "rev-vdW-DF2 against r²SCAN+rVV10": {"on_each_member's_sign": {"agree": 4, "disagree": 0}, "on_each_pair's_order": {"agree": 0, "disagree": 0, "too_close_to_tell": 6}, "mean_difference": -0.025, "mean_absolute_difference_as_percent_of_the_mean_size": 2.2, "mean_absolute_difference_in_changes_between_members_as_percent_of_their_mean_size": null}, "RPBE against r²SCAN+rVV10": {"on_each_member's_sign": {"agree": 4, "disagree": 0}, "on_each_pair's_order": {"agree": 0, "disagree": 0, "too_close_to_tell": 6}, "mean_difference": -0.0375, "mean_absolute_difference_as_percent_of_the_mean_size": 3.4, "mean_absolute_difference_in_changes_between_members_as_percent_of_their_mean_size": null}, "ωB97M-V on a cluster against r²SCAN+rVV10": {"on_each_member's_sign": {"agree": 4, "disagree": 0}, "on_each_pair's_order": {"agree": 0, "disagree": 0, "too_close_to_tell": 6}, "mean_difference": 0.12, "mean_absolute_difference_as_percent_of_the_mean_size": 10.8, "mean_absolute_difference_in_changes_between_members_as_percent_of_their_mean_size": null}, "CCSD(T) on a cluster against r²SCAN+rVV10": {"on_each_member's_sign": {"agree": 2, "disagree": 0}, "on_each_pair's_order": {"agree": 0, "disagree": 0, "too_close_to_tell": 1}, "mean_difference": 0.14, "mean_absolute_difference_as_percent_of_the_mean_size": 12.6, "mean_absolute_difference_in_changes_between_members_as_percent_of_their_mean_size": null}}}]}